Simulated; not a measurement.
{"formula": "CaIrCu", "space_group": "Imma", "property": "magnetic ground state among collinear orders", "method": {"name": "r²SCAN", "program": "dft", "known_error": "On metals with no moment on V to Ni or in an f shell in our tests, it told rightly whether a magnet has a net moment or is an antiferromagnet in 4 of 7, gave moments to 7 of 18 that have no magnetic order, and made weak magnets' moments several times too large. Its competing phases and elements may have used one too. Put on one zero, their energies agreed within 0.13 meV per atom in nine of ten, but about one magnetic run in fifty ended in another state."}, "notes": ["The moments are spins alone, and a site's is that within a sphere whose radius is about 0.4 of its atom's shortest bond.", "The values with spin–orbit coupling rest on a further run, with no atom moved and the spins started along c. All the others leave it out.", "The polarisation is averaged over about 0.1 eV.", "The magnetic orders were compared without spin–orbit coupling, which is strong on Ir, and can change which is lowest."], "caution": "Some of these results are doubtful; see the notes after them.", "structure": {"cell": {"a": 5.209, "b": 5.264, "c": 7.473}, "sites": [["Ca", "4e", 0, 0.25, 0.6301], ["Ir", "4a", 0, 0, 0], ["Cu", "4c", 0.25, 0.25, 0.25]], "relaxed_in": "r²SCAN", "starting_structure": "a calculated one from the Alexandria database"}, "values": {"magnetic_order": "ferromagnetic", "kind_of_order_is_decided_in_this_method": true, "net_moment_μB_per_formula_unit": 0.31, "magnetisation_T": 0.07, "site_moments_μB": {"Ir": 0.31}, "spin_polarisation_at_fermi_level_percent": 13, "with_spin_orbit": {"sizes_of_spin_moments_μB": {"Ir": 0.22}, "net_spin_moment_μB_per_formula_unit": 0.22}, "without_it_on_the_same_k_points": {"sizes_of_spin_moments_μB": {"Ir": 0.34}, "net_spin_moment_μB_per_formula_unit": 0.37}, "list_of_orders": [{"order": "parallel spins", "energy_meV_per_magnetic_atom": 0}, {"order": "spins opposed in half of the Ir–Ir pairs at 4.56 Å", "energy_meV_per_magnetic_atom": 6.3}, {"order": "spins opposed in all of the Ir–Ir pairs at 4.56 Å (0.2 μB on Ir)", "energy_meV_per_magnetic_atom": 10.3}, {"order": "no moments", "energy_meV_per_magnetic_atom": 11.1}]}, "ground_state": {"method": "r²SCAN", "program": "dft", "energy_above_hull_meV_per_atom": 0}, "notes_on_the_results": {"notes": ["By their coarse meshes of k-points, the list's energies can be several meV off.", "DFT often gives a metal weak moments that the real one lacks, so this one's may not be real.", "This is the lowest state found from nine collinear starts. The list's distances and energies, per Ir, are from rougher runs with fewer k-points, on the structure relaxed from parallel spins. With the two compared states relaxed and with the full k-points, the best other state lies 5.6 meV per Ir higher."]}}